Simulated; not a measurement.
{"formula": "CaPd5As2", "space_group": "Immm", "property": "Bader charges", "method": {"name": "r²SCAN, with Bader's analysis of the density", "program": "our DFT code", "known_error": "In our tests on over 100 crystals, our DFT code's and VASP's mean charges of an element differed by 0.01 e in the median, and by about 0.3 e at most, in perchlorates, where our DFT code's match a calculation with all the electrons."}, "notes": ["Sites are numbered by element in the order of the structure's list, and are given only where an element's atoms differ by 0.05 e or more.", "A Bader charge is not an oxidation state: in a salt it's usually smaller, and in an alloy it also counts how the atoms share the space.", "Our own script averages the atoms' charges, and gives any maximum of the density on a bond between two like atoms of a non-metal or metalloid to those atoms.", "Electrons between the atoms, as in an electride, count as an atom's unless the density has a maximum there."], "values": {"mean_charges_e": {"Ca": 1.47, "Pd": -0.24, "As": -0.14}, "charges_of_unlike_sites_e": {"Pd1": -0.2, "Pd2": -0.25}, "mean_basin_volumes_Å3": {"Ca": 14.0, "Pd": 18.3, "As": 17.3}}, "structure": {"cell": {"a": 4.053, "b": 7.219, "c": 9.563}, "sites": [["Ca", "2a", 0, 0, 0], ["Pd", "2d", 0.5, 0, 0.5], ["Pd", "8l", 0, 0.1929, 0.3501], ["As", "4j", 0.5, 0, 0.2472]], "relaxed_in": "r²SCAN", "starting_structure": "a calculated one from the Alexandria database"}, "ground_state": {"method": "r²SCAN", "program": "our DFT code", "energy_above_hull_meV_per_atom": 33, "magnetic_order": "none"}, "run_times": {"this_property": ["Our DFT code, r²SCAN single point with Bader charges (8 atoms, 720 k-points): 35 s on 4 vCPUs (AMD EPYC)."]}}